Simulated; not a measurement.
{"formula": "Cu6PaO8Cl", "space_group": "Fm-3m", "property": "relaxed structure and formation energy", "method": {"name": "r²SCAN", "program": "dft", "known_error": "On compounds of Pa to Cm in our tests, with or without rVV10, it missed over 50 measured formation enthalpies by 0.07 to 0.08 eV per atom and 147 volumes by 2.2% on average. Its competing phases and elements may have used any of our builds. Put on one zero, their energies agreed within 0.13 meV per atom in nine of ten, but about one magnetic run in fifty ended in another state."}, "notes": ["A learned potential took the relaxation's first steps, and DFT finished it. No distortion of lower symmetry was looked for, except any that an order of spins or orbitals brings, so the crystal may be unstable against one.", "The values with spin–orbit coupling rest on a further run, with no atom moved and the spins started along c. All the others leave it out. With Pa to Cm we haven't tested the coupling's effect on the formation energy against measurement, and it can differ much between functionals and between programs.", "The hull is built from a list of measured and predicted phases of these elements, in the same method. Most of those were relaxed by a learned potential and then loosely by DFT, which in a few left the potential's cell as it was.", "In our tests the cohesive energies of 22 transition metals missed by 0.4 eV per atom on average, and a compound carries its elements' errors in proportion.", "In our tests the cohesive energies of Th to Cm missed by up to 1 eV per atom.", "Few compounds of Pa have been made, so a missing competing phase is likelier than usual.", "r²SCAN binds monovalent Cu in oxides too weakly against divalent Cu and the metal, by about 0.1 eV for each Cu atom in our test against measurement. So it makes Cu₂O unstable against CuO and Cu, though the real one is stable.", "Protactinium has no stable isotope, so this crystal is radioactive.", "r²SCAN can choose the wrong magnetic order, or give one to a crystal that really has none."], "caution": "Some of these results are doubtful; see the notes after them.", "structure": {"cell": {"a": 9.302}, "sites": [["Cu", "24d", 0, 0.25, 0.25], ["Pa", "4a", 0, 0, 0], ["O", "32f", 0.1419, 0.1419, 0.1419], ["Cl", "4b", 0.5, 0.5, 0.5]], "relaxed_in": "r²SCAN", "before_relaxation": {"source": "a guess, made by putting other elements into another crystal's structure, and relaxing or resizing it with learned potentials", "space_group": "R3m", "cell": {"a": 6.591, "c": 16.142}, "sites": [["Cu", "9b", 0.1662, 0.8338, 0], ["Cu", "9b", 0.1668, 0.8332, 0.4994], ["Pa", "3a", 0, 0, 0.666], ["O", "3a", 0, 0, 0.5244], ["O", "3a", 0, 0, 0.8075], ["O", "9b", 0.1446, 0.8554, 0.38], ["O", "9b", 0.1888, 0.8112, 0.6189], ["Cl", "3a", 0, 0, 0.1625]]}}, "values": {"formation_energy_eV_per_atom": -1.467, "energy_above_hull_meV_per_atom": 0, "cohesive_energy_eV_per_atom": 4.83, "band_gap_eV": 0.82, "gap_is_direct": false, "least_direct_gap_eV": 0.96, "density_g_per_cm3": 6.4, "volume_Å3_per_atom": 12.57, "magnetic_order": "antiferromagnetic", "kind_of_order_is_decided_in_this_method": true, "net_moment_μB_per_formula_unit": 0.0, "formation_energy_with_spin_orbit_eV_per_atom": -1.474, "band_gap_with_spin_orbit_eV": 0.81, "dimensions_of_bonding": 3, "is_polar": false, "nearest_neighbours_Å": {"Cu–O": 1.94, "Pa–O": 2.29, "Cu–Cl": 3.29}, "neighbours": {"Cu": "4 O at 1.94 Å, 2 Pa at 3.29 Å, 8 Cu at 3.29 Å and 2 Cl at 3.29 Å", "Pa": "8 O at 2.29 Å [PaO₈ cube]", "O": "3 Cu at 1.94 Å and 1 Pa at 2.29 Å", "Cl": "12 Cu at 3.29 Å"}, "lowest_mixture_of_other_formulas": [{"formula": "CuO", "space_group": "C2/c", "share_of_atoms": 0.688, "formation_energy_eV_per_atom": -0.771, "structure_is_from": "the Materials Project"}, {"formula": "Pa2O5", "space_group": "R-3m", "share_of_atoms": 0.219, "formation_energy_eV_per_atom": -3.848, "structure_is_from": "our own calculations"}, {"formula": "CuCl2", "space_group": "C2/m", "share_of_atoms": 0.094, "formation_energy_eV_per_atom": -0.755, "structure_is_from": "the Materials Project"}], "energy_above_that_mixture_meV_per_atom": -25}, "notes_on_the_results": {"notes": ["The crystal's relaxation began in space group R3m with 16 atoms in the primitive cell, and ended within 0.03 Å of the higher symmetry of space group Fm-3m.", "Through its 4 O and 2 Cl, Cu shares edges with 8 Cu and 2 Pa, and corners with 14 Cu (Cu–Cl–Cu 90 to 180°). Through its 8 O, Pa shares edges with 12 Cu.", "The formation energy is relative to fcc Cu, tetragonal Pa, O₂ molecules and Cl₂ molecules.", "Another structure of this formula, one built by analogy with a form of YCu₆ClO₈, in space group R3m, lies 2 meV per atom above the crystal, which counts as a tie, and has nearly the same volume.", "The band gap is indirect, from a point near k = (0.56, 0.39, 0.03) to a point near k = (0.79, 0.46, 0.04). The least direct gap lies at L. Here k is in the reciprocal axes of the conventional cell.", "Without a U, the gap in r²SCAN of a compound with moments on an open d shell can be several times too narrow."]}, "run_times": {"relaxation_and_ground_state": ["The learned potential PET-MAD, first guess at the structure, which DFT may not use (16 atoms): 15 s on 4 vCPUs (AMD EPYC).", "r²SCAN single point, 7 runs (16 atoms, 4×4×4 k-mesh): from 12 s (light settings) to 34 s (spin-polarised, light settings) on 4 vCPUs (Intel Xeon), summing to 3.1 min.", "r²SCAN single point, 7 runs (spin-polarised): from 11 s (16 atoms, 6×6×6 k-mesh) to 50 s (32 atoms, 32 k-points, light settings) on 16 vCPUs (Intel Xeon), summing to 3.3 min.", "r²SCAN relaxation, 8 runs: from 20 s (16 atoms, 6×6×6 k-mesh, spin-polarised, 2 steps) to 1.9 min (32 atoms, 60 k-points, spin-polarised, 7 steps) on 16 vCPUs (Intel Xeon), summing to 6.4 min.", "r²SCAN single point with band energies, 4 runs (16 atoms, spin-polarised): from 28 s (4×4×4 k-mesh, bands at 24 k-points) to 1.8 min (6×6×6 k-mesh, bands at 134 k-points) on 16 vCPUs (Intel Xeon), summing to 4.6 min.", "r²SCAN+SOC single point with band energies (16 atoms, 4×4×4 k-mesh, bands at 24 k-points): 92 s on 16 vCPUs (Intel Xeon).", "Together these used 4.4 vCPU-hours."]}}